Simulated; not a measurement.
{"formula": "RbV2Br6", "space_group": "C2/m", "property": "electric field gradients and quadrupole couplings", "method": {"name": "r²SCAN+U+rVV10 (U = 1 eV on V)", "program": "dft", "known_error": "In our tests on 74 crystals, none a known magnet or with a U, 83 quadrupole couplings lay typically 10% from the measured ones, but small ones can be far off, and in four salts with nearly degenerate d orbitals Fe's Mössbauer splittings were mostly 1.6 to 3 times too large."}, "notes": ["The gradients are for atoms at rest. Vzz is the tensor's principal value of largest size. A coupling is the size of eQVzz/h, for the isotope's tabulated quadrupole moment Q (Stone, IAEA, INDC(NDS)-0833, 2021). A site's number counts its element's sites in the structure's order.", "The gradients are those of the magnetic state, whose order, uneven filling of the orbitals or slight distortion can give a site a gradient or an asymmetry that the structure's symmetry forbids. Where it makes a site's atoms differ, the largest is given. An NQR line leaves out the hyperfine field of that order, which would split it.", "The remaining notes are on the crystal's structure and ground state.", "r²SCAN+U+rVV10 can choose the wrong magnetic order, or give one to a crystal that really has none.", "With a U, an order of the d orbitals can distort a crystal far more than it really does."], "caution": "Some of these results are doubtful; see the notes after them.", "values": {"sites": {"Rb": {"Vzz_1e21_V_per_m2": -3.02, "asymmetry": 0.07, "isotope": "87Rb", "quadrupole_coupling_size_MHz": 9.75, "highest_NQR_line_MHz": 4.88}, "V": {"Vzz_1e21_V_per_m2": 3.26, "asymmetry": 0.03, "isotope": "51V", "quadrupole_coupling_size_MHz": 4.1, "highest_NQR_line_MHz": 0.878}, "Br1": {"Vzz_1e21_V_per_m2": -16.6, "asymmetry": 0.33, "Vzz_axis": "at 87° to its shortest bond (to V)", "isotope": "79Br", "quadrupole_coupling_size_MHz": 124, "highest_NQR_line_MHz": 63.2}, "Br2": {"Vzz_1e21_V_per_m2": -15.4, "asymmetry": 0.36, "Vzz_axis": "at 90° to its shortest bond (to V)", "isotope": "79Br", "quadrupole_coupling_size_MHz": 115, "highest_NQR_line_MHz": 58.8}}}, "structure": {"cell": {"a": 6.68, "b": 11.587, "c": 7.568, "beta": 90.44}, "sites": [["Rb", "2a", 0, 0, 0], ["V", "4h", 0, 0.3329, 0.5], ["Br", "4i", 0.373, 0, 0.3018], ["Br", "8j", 0.183, 0.1827, 0.6947]], "relaxed_in": "r²SCAN+U+rVV10 (U = 1 eV on V)", "starting_structure": "a calculated one from the Alexandria database"}, "ground_state": {"method": "r²SCAN+U+rVV10", "program": "dft", "energy_above_hull_meV_per_atom": 43, "magnetic_order": "ferromagnetic", "kind_of_order_is_decided_in_this_method": false}, "notes_on_the_results": {"notes": ["By Löwdin's projections, Br1's p orbital along the axis of Vzz holds 1.94 electrons, and the two across it 1.78 each on average; Br2's p orbital along the axis of Vzz holds 1.93 electrons, and the two across it 1.79 each on average. These counts move charge from anions to cations, so they compare only between sites with like neighbours, and to about 0.03 electron. In our tests an imbalance of under 0.2 electron followed the gradient poorly.", "At Rb and V, a coarser mesh of k-points may change the gradient by up to a quarter, or by 0.04 × 10²¹ V/m² where it is small.", "The remaining notes are on the crystal's structure and ground state.", "The crystal's structure is within 0.1 Å of space group P-31m.", "The crystal's relaxation began in space group P-31m with 9 atoms in the primitive cell, and didn't keep that symmetry.", "The magnetic order is undecided, since the lowest states are too close to rank with confidence.", "The electrons with a U may settle in several states, and this is the lowest that a search found in this cell.", "The crystal comes out as a metal with its U, which suits insulators: a U favours moments, and an order of charges or orbitals that would open a gap can be missed."]}, "run_times": {"this_property": ["r²SCAN+U+rVV10 single point with electric field gradients, 2 runs (9 atoms, spin-polarised): 78 s (700 k-points) and 3.8 min (1,344 k-points) on 16 vCPUs (Intel Xeon).", "r²SCAN+U+rVV10 single point (9 atoms, 360 k-points, spin-polarised): 76 s on 16 vCPUs (Intel Xeon).", "Together these used 1.7 vCPU-hours."]}}